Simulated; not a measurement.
{"formula": "CaMgSiO4", "space_group": "Pnma", "property": "effective masses", "method": {"name": "r²SCAN without spin–orbit coupling or phonons, as the bare bands' conductivity masses, averaged over each edge's carriers at 300 K", "program": "The DFT code and BoltzTraP2 26.3.1"}, "notes": ["A carrier's mass is the harmonic mean over directions.", "The distance to the next band is the least at one k-point, among the states within 0.1 eV of the edge.", "The remaining notes are on the crystal's structure and ground state.", "The gap in r²SCAN is typically 20 to 30% too narrow, by our tests."], "caution": "Some of these results are doubtful; see the notes after them.", "values": {"electron_mass_mₑ": 0.48, "electron_masses_by_direction_mₑ": {"along a": 0.47, "along b": 0.47, "along c": 0.48}, "electron_density_of_states_mass_mₑ": 0.47, "effective_density_of_conduction_states_at_300_K_per_cm3": 8.1e+18, "conduction_bottom_at": "Γ", "distance_to_the_next_conduction_band_eV": 1.19, "hole_mass_mₑ": 5.0, "hole_masses_by_direction_mₑ": {"along a": 3.7, "along b": 4.7, "along c": 8.9}, "hole_density_of_states_mass_mₑ": 8.5, "effective_density_of_valence_states_at_300_K_per_cm3": 6.2e+20, "valence_top_at": "Γ", "distance_to_the_next_valence_band_eV": 0.0}, "structure": {"cell": {"a": 11.092, "b": 6.366, "c": 4.815}, "sites": [["Ca", "4c", 0.2236, 0.25, 0.4777], ["Mg", "4a", 0, 0, 0], ["Si", "4c", 0.4193, 0.25, 0.9109], ["O", "4c", 0.0518, 0.25, 0.7477], ["O", "4c", 0.4232, 0.25, 0.2469], ["O", "8d", 0.1469, 0.5448, 0.2723]], "relaxed_in": "r²SCAN", "starting_structure": "a measured one from the Crystallography Open Database"}, "ground_state": {"method": "r²SCAN", "program": "dft", "energy_above_hull_meV_per_atom": 0, "magnetic_order": "none"}, "notes_on_the_results": {"notes": ["The remaining notes are on the crystal's structure and ground state.", "Learned potentials relaxed some other structures of this formula and put them higher, and DFT didn't calculate them, so one may still be lower."], "on_the_method": {"known_error": "We have no test on bands as narrow as its holes', whose masses depend strongly on the functional, and whose real carriers often hop as small polarons, while in our tests the electrons' masses of 12 semiconductors were 8% off HSE06's."}}, "run_times": {"this_property": ["r²SCAN single point with band energies, 6 runs (28 atoms, 24 k-points): from 5 s (bands at 40 k-points) to 58 s (bands at 249 k-points) on 16 vCPUs, summing to 3.1 min.", "BoltzTraP2, band interpolation and Boltzmann transport (28 atoms, 13 bands, 584 irreducible k-points): 21 s on 4 vCPUs (AMD EPYC).", "Together these used 51 vCPU-minutes."]}}